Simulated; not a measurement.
{"material": "monolayer Sb₂Te₃ on Mg(0001)", "family": "contacts to monolayer semiconductors", "design": {"channel": "Sb2Te3", "contact": "Mg", "face": null}, "system": "monolayer Sb₂Te₃ on Mg(0001)", "channel": "Sb₂Te₃", "contact": "Mg", "contact_structure": "hcp", "contact_face": "(0001)", "method": "One unstrained sheet on a slab of the contact, relaxed in r²SCAN+rVV10 by our DFT code, with 0.1 eV of Gaussian smearing, from a structure that the learned potential PET-MAD had chosen and relaxed. The free sheet's HSE06 band edges, with spin–orbit shifts from r²SCAN in VASP, are placed by the electrostatic potential at the sheet's innermost atoms. The values are the cells' weighted mean.", "check_against_measurements": {"summary": "Against published spectra of 18 monolayers on clean conductors (such as those of Bruix et al.), hole barriers were 0.20 eV off (root mean square, and 0.64 at worst), and the change from one channel to another 0.13 eV off, while three monolayer transistors' electron barriers (Xing et al. and Liu et al.) were 0.16 to 0.63 eV under the calculated ones. The change from one contact to another is much less sure: in those spectra it was 0.23 eV off, no better than predicting no change (0.20), and in devices, mostly of thicker flakes that were calculated as one sheet, it was 0.34 eV off against 0.42, a gain that rests on one laboratory's series, with only 5 of 14 large calculated changes measured at half their size or more. One more measured contact gave no result, as its relaxation didn't settle. A later comparison, with one spectrum each of MoSSe, WSSe, PtTe₂, phosphorene, arsenene and PbI₂ (such as that of Sakano et al.), was worse: their hole barriers were 0.38 eV off (0.73 for phosphorene), and a change of channel 0.41 eV, against 0.73 for predicting none. Beyond those, only the dichalcogenides of Mo and W, PtSe₂, InSe and GaSe were compared. The other properties, the metallic compounds and most of the other contacts weren't.", "properties": {"electron barrier": {"bar": "missed, with an error of 0.23 eV in a change of contact in spectra, against 0.20 for predicting no change, though it met the bar in devices and, over all the spectra, for a change of channel", "least_change_taken_as_resolved": "0.45 eV"}, "hole barrier": {"bar": "missed, with an error of 0.23 eV in a change of contact in spectra, against 0.20 for predicting no change, though it met the bar in devices and, over all the spectra, for a change of channel", "least_change_taken_as_resolved": "0.45 eV"}}, "failed": {"a barrier's change between two contacts, against spectra": "an error in a change of 0.23 eV, against a bar of 0.40 and 0.20 for predicting no change, though it beat that against devices"}}, "limits": "This is an ideal, clean and static contact to an undoped sheet, unlike a metal that is evaporated straight onto one. The free sheet's edges are moved rigidly, which leaves out the contact's screening of the gap and the mixing of their states. Barriers read from transistors can be far lower. Only pure Fe, Co and Ni have spin, and no charge density wave is looked for, though a contact's free top layer can relax into one. The sheet can shift one thin slab's work function by up to about 0.3 eV.", "caution": "Some of these results are doubtful; see the notes after them.", "definitions": "The electron barrier is the sheet's conduction edge less the Fermi level, and the hole barrier the Fermi level less its valence edge. The spacing is between the two facing planes of atoms. The work of separation parts the two without letting either relax.", "free_sheet": {"structure": "quintuple layer", "lattice_A": [4.263, 4.263], "ionisation_energy_eV": 5.16, "electron_affinity_eV": 4.426}, "values": {"electron_barrier_eV": -0.417, "hole_barrier_eV": 1.151, "work_function_of_slab_underside_eV": 3.832, "vacuum_level_change_on_adding_sheet_eV": 0.359, "rigid_work_of_separation_J_per_m2": 0.767, "spacing_between_outer_planes_A": 2.526}, "cells": [{"contact_thickness": "4 planes", "contact_strains": [0.0155, 0.0155], "area_A2": 62.96, "weight": 0.5, "values": {"electron_barrier_eV": -0.425, "hole_barrier_eV": 1.159, "work_function_of_slab_underside_eV": 3.815, "vacuum_level_change_on_adding_sheet_eV": 0.371, "rigid_work_of_separation_J_per_m2": 0.774, "spacing_between_outer_planes_A": 2.519}, "largest_force_eV_per_A": 0.013, "structure_from_learned_potential": {"cell_A": [[8.527, 0.0, 0.0], [-4.263, 7.384, 0.0], [0.0, 0.0, 31.804]], "symbols": ["Sb", "Sb", "Te", "Te", "Te", "Sb", "Sb", "Te", "Te", "Te", "Sb", "Sb", "Te", "Te", "Te", "Sb", "Sb", "Te", "Te", "Te", "Mg", "Mg", "Mg", "Mg", "Mg", "Mg", "Mg", "Mg", "Mg", "Mg", "Mg", "Mg", "Mg", "Mg", "Mg", "Mg", "Mg", "Mg", "Mg", "Mg", "Mg", "Mg", "Mg", "Mg", "Mg", "Mg", "Mg", "Mg"], "positions_A": [[7.631, 0.229, 19.087], [7.569, 2.671, 23.048], [9.72, 1.429, 21.122], [7.567, 0.209, 24.698], [7.562, 2.64, 17.096], [5.447, 3.88, 18.967], [5.447, 6.328, 23.05], [7.569, 5.134, 20.904], [5.455, 3.892, 24.804], [5.49, 6.33, 17.084], [11.8, 0.21, 19.074], [11.864, 2.663, 23.065], [14.006, 1.428, 20.913], [11.842, 0.18, 24.713], [11.84, 2.683, 17.072], [9.731, 3.835, 19.081], [9.71, 6.35, 22.98], [11.841, 5.101, 20.919], [9.731, 3.895, 24.71], [9.723, 6.349, 17.457], [-0.046, 0.062, 14.679], [3.022, 0.983, 14.686], [0.684, 3.172, 14.697], [-1.757, 5.198, 14.702], [5.991, 2.092, 14.692], [3.692, 4.322, 14.688], [1.22, 6.326, 14.603], [-0.609, 1.758, 12.16], [2.436, 2.813, 12.16], [0.0, 4.923, 12.16], [-2.436, 7.033, 12.16], [5.481, 3.868, 12.16], [3.045, 5.978, 12.16], [4.872, 0.703, 12.16], [0.0, 0.0, 9.591], [3.045, 1.055, 9.591], [0.609, 3.165, 9.591], [-1.827, 5.274, 9.591], [6.09, 2.11, 9.591], [3.654, 4.22, 9.591], [1.218, 6.329, 9.591], [-0.609, 1.758, 7.0], [2.436, 2.813, 7.0], [0.0, 4.923, 7.0], [-2.436, 7.033, 7.0], [5.481, 3.868, 7.0], [3.045, 5.978, 7.0], [4.872, 0.703, 7.0]]}, "structure_after_dft": {"cell_A": [[8.527, 0.0, 0.0], [-4.263, 7.384, 0.0], [0.0, 0.0, 31.804]], "symbols": ["Sb", "Sb", "Te", "Te", "Te", "Sb", "Sb", "Te", "Te", "Te", "Sb", "Sb", "Te", "Te", "Te", "Sb", "Sb", "Te", "Te", "Te", "Mg", "Mg", "Mg", "Mg", "Mg", "Mg", "Mg", "Mg", "Mg", "Mg", "Mg", "Mg", "Mg", "Mg", "Mg", "Mg", "Mg", "Mg", "Mg", "Mg", "Mg", "Mg", "Mg", "Mg", "Mg", "Mg", "Mg", "Mg"], "positions_A": [[7.59, 0.218, 19.12], [7.589, 2.643, 23.074], [9.72, 1.424, 21.072], [7.601, 0.165, 24.727], [7.563, 2.625, 17.103], [5.453, 3.882, 18.95], [5.466, 6.356, 23.074], [7.586, 5.105, 20.974], [5.455, 3.886, 24.738], [5.501, 6.335, 17.1], [11.829, 0.183, 19.123], [11.841, 2.659, 23.072], [13.972, 1.431, 20.976], [11.871, 0.22, 24.727], [11.832, 2.69, 17.096], [9.74, 3.875, 19.122], [9.718, 6.346, 22.991], [11.862, 5.121, 20.976], [9.688, 3.89, 24.726], [9.721, 6.349, 17.443], [-0.042, 0.062, 14.675], [3.012, 0.99, 14.681], [0.68, 3.168, 14.686], [-1.772, 5.208, 14.686], [6.003, 2.095, 14.676], [3.684, 4.304, 14.677], [1.217, 6.329, 14.584], [-0.609, 1.758, 12.127], [2.436, 2.813, 12.127], [0.0, 4.923, 12.127], [-2.436, 7.033, 12.127], [5.481, 3.868, 12.127], [3.045, 5.978, 12.127], [4.872, 0.703, 12.127], [0.0, 0.0, 9.586], [3.045, 1.055, 9.586], [0.609, 3.165, 9.586], [-1.827, 5.274, 9.586], [6.09, 2.11, 9.586], [3.654, 4.22, 9.586], [1.218, 6.329, 9.586], [-0.609, 1.758, 6.999], [2.436, 2.813, 6.999], [0.0, 4.923, 6.999], [-2.436, 7.033, 6.999], [5.481, 3.868, 6.999], [3.045, 5.978, 6.999], [4.872, 0.703, 6.999]]}}, {"contact_thickness": "5 planes", "contact_strains": [0.0155, 0.0155], "area_A2": 62.96, "weight": 0.5, "values": {"electron_barrier_eV": -0.41, "hole_barrier_eV": 1.144, "work_function_of_slab_underside_eV": 3.85, "vacuum_level_change_on_adding_sheet_eV": 0.348, "rigid_work_of_separation_J_per_m2": 0.76, "spacing_between_outer_planes_A": 2.533}, "largest_force_eV_per_A": 0.018, "structure_from_learned_potential": {"cell_A": [[8.527, 0.0, 0.0], [-4.263, 7.384, 0.0], [0.0, 0.0, 34.366]], "symbols": ["Sb", "Sb", "Te", "Te", "Te", "Sb", "Sb", "Te", "Te", "Te", "Sb", "Sb", "Te", "Te", "Te", "Sb", "Sb", "Te", "Te", "Te", "Mg", "Mg", "Mg", "Mg", "Mg", "Mg", "Mg", "Mg", "Mg", "Mg", "Mg", "Mg", "Mg", "Mg", "Mg", "Mg", "Mg", "Mg", "Mg", "Mg", "Mg", "Mg", "Mg", "Mg", "Mg", "Mg", "Mg", "Mg", "Mg", "Mg", "Mg", "Mg", "Mg", "Mg", "Mg"], "positions_A": [[0.857, 2.324, 21.638], [0.92, 4.783, 25.621], [3.058, 3.545, 23.476], [0.9, 2.298, 27.268], [0.897, 4.794, 19.632], [-1.216, 5.943, 21.636], [-1.233, 8.465, 25.546], [0.896, 7.216, 23.472], [-1.215, 6.01, 27.274], [-1.22, 8.463, 20.018], [5.212, 2.348, 21.65], [5.15, 4.788, 25.613], [7.301, 3.544, 23.688], [5.153, 2.324, 27.263], [5.142, 4.755, 19.646], [3.028, 5.999, 21.528], [3.029, 8.443, 25.608], [5.152, 7.248, 23.463], [3.035, 6.007, 27.366], [3.071, 8.448, 19.646], [0.073, -0.08, 17.267], [3.046, 1.057, 17.167], [0.583, 3.09, 17.25], [-1.746, 5.285, 17.256], [6.039, 2.177, 17.254], [3.549, 4.2, 17.262], [1.256, 6.44, 17.254], [-0.609, 1.758, 14.728], [2.436, 2.813, 14.728], [0.0, 4.923, 14.728], [-2.436, 7.033, 14.728], [5.481, 3.868, 14.728], [3.045, 5.978, 14.728], [4.872, 0.703, 14.728], [0.0, 0.0, 12.17], [3.045, 1.055, 12.17], [0.609, 3.165, 12.17], [-1.827, 5.274, 12.17], [6.09, 2.11, 12.17], [3.654, 4.22, 12.17], [1.218, 6.329, 12.17], [-0.609, 1.758, 9.594], [2.436, 2.813, 9.594], [0.0, 4.923, 9.594], [-2.436, 7.033, 9.594], [5.481, 3.868, 9.594], [3.045, 5.978, 9.594], [4.872, 0.703, 9.594], [0.0, 0.0, 7.0], [3.045, 1.055, 7.0], [0.609, 3.165, 7.0], [-1.827, 5.274, 7.0], [6.09, 2.11, 7.0], [3.654, 4.22, 7.0], [1.218, 6.329, 7.0]]}, "structure_after_dft": {"cell_A": [[8.527, 0.0, 0.0], [-4.263, 7.384, 0.0], [0.0, 0.0, 34.366]], "symbols": ["Sb", "Sb", "Te", "Te", "Te", "Sb", "Sb", "Te", "Te", "Te", "Sb", "Sb", "Te", "Te", "Te", "Sb", "Sb", "Te", "Te", "Te", "Mg", "Mg", "Mg", "Mg", "Mg", "Mg", "Mg", "Mg", "Mg", "Mg", "Mg", "Mg", "Mg", "Mg", "Mg", "Mg", "Mg", "Mg", "Mg", "Mg", "Mg", "Mg", "Mg", "Mg", "Mg", "Mg", "Mg", "Mg", "Mg", "Mg", "Mg", "Mg", "Mg", "Mg", "Mg"], "positions_A": [[0.883, 2.298, 21.703], [0.896, 4.774, 25.646], [3.025, 3.548, 23.57], [0.927, 2.333, 27.315], [0.888, 4.804, 19.686], [-1.208, 5.988, 21.697], [-1.227, 8.462, 25.583], [0.918, 7.236, 23.567], [-1.257, 6.007, 27.316], [-1.225, 8.463, 20.025], [5.172, 2.333, 21.7], [5.171, 4.759, 25.648], [7.3, 3.54, 23.65], [5.179, 2.281, 27.315], [5.141, 4.74, 19.689], [3.033, 5.998, 21.547], [3.045, 8.47, 25.644], [5.166, 7.218, 23.566], [3.036, 6.002, 27.316], [3.079, 8.453, 19.688], [0.052, -0.06, 17.256], [3.044, 1.055, 17.158], [0.578, 3.108, 17.257], [-1.762, 5.278, 17.255], [6.053, 2.166, 17.249], [3.574, 4.206, 17.25], [1.245, 6.408, 17.247], [-0.609, 1.758, 14.684], [2.436, 2.813, 14.684], [0.0, 4.923, 14.684], [-2.436, 7.033, 14.684], [5.481, 3.868, 14.684], [3.045, 5.978, 14.684], [4.872, 0.703, 14.684], [0.0, 0.0, 12.139], [3.045, 1.055, 12.139], [0.609, 3.165, 12.139], [-1.827, 5.274, 12.139], [6.09, 2.11, 12.139], [3.654, 4.22, 12.139], [1.218, 6.329, 12.139], [-0.609, 1.758, 9.577], [2.436, 2.813, 9.577], [0.0, 4.923, 9.577], [-2.436, 7.033, 9.577], [5.481, 3.868, 9.577], [3.045, 5.978, 9.577], [4.872, 0.703, 9.577], [0.0, 0.0, 6.98], [3.045, 1.055, 6.98], [0.609, 3.165, 6.98], [-1.827, 5.274, 6.98], [6.09, 2.11, 6.98], [3.654, 4.22, 6.98], [1.218, 6.329, 6.98]]}}], "notes_on_the_results": {"known_limit": "For monolayer Sb₂Te₃ on Mg(0001), the barriers depend on where in the sheet its HSE06 edges are lined up. If r²SCAN+rVV10's potential is read at the face that is away from the contact, in place of the innermost atoms, the electron barrier is about 0.12 eV higher, and the hole barrier as much lower, which is 16% of the sheet's gap. Which reading is the better is untested here, so that is an uncertainty, and not a correction. Both come from the same runs of our DFT code, and differ because the contact doesn't shift the potential evenly through the sheet.", "notes": ["in the slab's own method the sheet's conduction edge lies at −0.19 eV from the Fermi level, so with 0.1 eV of smearing electrons enter that band and hold the Fermi level there; the electron barrier uses HSE06's edge with its spin–orbit shift, which lies at −0.23 eV from that one", "a negative electron barrier means that there is none, and its size is overstated, by up to 0.23 eV, since in the slab's own method, which has no spin–orbit coupling, that band begins to fill so much later", "some of the sheet's atoms lie about a bond's length from the contact's, so mixed states may lie in its gap"]}, "run_times": ["starting structure from the learned potential PET-MAD, 2 runs (48 to 55 atoms): 43 to 45 s each on 16 vCPUs (AMD EPYC).", "r²SCAN+rVV10 relaxation in our DFT code, 2 runs (48 to 55 atoms): 177 to 404 s each on 16 vCPUs (AMD EPYC, Intel Xeon).", "r²SCAN+rVV10 single point in our DFT code, 2 runs (48 to 55 atoms): 124 to 157 s each on 16 vCPUs (AMD EPYC, Intel Xeon).", "r²SCAN+rVV10 single points on the whole and its two parts in our DFT code, 2 runs (48 to 55 atoms): 159 to 194 s each on 16 vCPUs (AMD EPYC, Intel Xeon)."]}